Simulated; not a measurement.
{"title": "A matched pair for the selective deposition of Al₂O₃: AlMe₃, with SiMe₃(NMe₂) as the inhibitor, on Cu(111) and on Al₂O₃", "precursor": "AlMe₃ [trimethylaluminium]", "inhibitor": "SiMe₃(NMe₂) [(dimethylamino)trimethylsilane]", "co-reactant": "H₂O [water]", "series": ["Selective deposition: AlMe₃ [trimethylaluminium], after each inhibitor, on two surfaces. The first is bare Cu(111), and the second is amorphous Al₂O₃ with 7.2 OH per nm²"], "method": "Plane-wave PAW DFT, on periodic slabs. Learned potentials quenched any glass and proposed the poses and paths, and r²SCAN+rVV10 refined the lowest, so it gives the structures, bond lengths and charges. The other functionals' energies are single points on those structures, with hybrids only where the slab has a gap. A lower pose or path may exist, and only a few sorts of first reaction were searched. On a layer those were up to three sorts at what is left of the surface, and one attack on the inhibitor.", "known_errors": "Such calculations failed our test of whether they predict a measured selectivity. A kinetic rule, which we fixed beforehand, turned their energies into a call of growth on one surface, on the other, or with no selectivity. It was right for 22 of 50 published cases (44%), where always saying “no selectivity” is right for 25. Of the 25 selective cases it got 6 and had 3 backwards, and it called 9 of the other 25 selective. Where all the functionals agreed it was right for 19 of 38. On 24 further cases it got 11, as does that same guess. This tests the slabs, the energies and that rule together, and says nothing of any one energy's accuracy. The simpler comparisons of rates that are given here weren't tested themselves, and neither they nor the methods' agreement should be read as a forecast of whether or where a film grows. Each surface is one small, ideal patch, which is taken to stay as it is. A rate is that of the most reactive site that was found, however scarce, so a face with few such sites can seem as reactive as one with many. Steps, grain boundaries, dirt, later reactions, the precursor's decomposition in the gas and the growth of nuclei are left out, so a ratio of first steps' rates isn't a film's selectivity. This method's transition states missed our check against measurements: r²SCAN+rVV10 put 18 of 19, mostly of small molecules on silicon and metals, lower against the gas than experiments do, and was off by 0.38 eV on average (76% of their mean size, or 3.7 decades in a rate at 250 °C), and rev-vdW-DF2 by 0.30 eV (59%). A second check judged r²SCAN+rVV10's mean errors by pass marks that we fixed beforehand. Its measurements are mostly of small molecules, and its desorptions mostly of weakly bound ones, near 200 K. The 55 free-energy barriers to desorption from metals were 22% off, mostly too high, which passes, but is no better than guessing one value for all (rev-vdW-DF2 was 30% off, mostly too low, and misses). Without Au and Ag r²SCAN+rVV10's error is 32%, which would miss. The 31 on bare oxides and graphite were 18% off, which passes (rev-vdW-DF2 was 29% off, and misses). The 20 prefactors of desorption were 1.5 decades off, mostly too high, which only just passes, but is no better than guessing one value for all. The 16 free-energy barriers to a first reaction on metals were 26% off, mostly too low, which misses (rev-vdW-DF2 was 26% off, mostly too low, and misses). The 14 free-energy barriers to a layer's decomposition on metals were 51% off, mostly too high, which misses, and is no better than guessing one value for all (rev-vdW-DF2 was 50% off, and misses). The worst was four times too high, in a perfect layer that left its fragments no free site, and 3 more layers gave no value. The 10 chances that a precursor reacts at a collision were 4.2 decades off, too high in 8, which misses, and is no better than guessing one value for all (rev-vdW-DF2 was 4.0 decades off, too high in 8, and misses). About half of those references are our estimates from the dose that saturates a face, whereas the calculation is for its best site. The 12 chances that H₂ or CH₄ reacts at a collision with a metal were 1.6 decades off, too high in 12, which passes (rev-vdW-DF2 was 1.0 decades off, too high in 10, and passes). The 43 full layers' densities were 27% off, which misses. On metals the outcome was right for 42 of 43 molecules that react on heating, and 18 of 27 that leave whole, which misses. Another 5 of its slowest cases hadn't ended. No rate was checked for a precursor of Mo, Ru or Hf, on a native oxide, or for any precursor on a layer. The Al₂O₃ slab isn't in its lowest form. The values here count from the slab as it was prepared, unless they say otherwise.", "definitions": "Energies are electronic ones, in eV, with no zero-point term. A binding energy, a top and a reaction energy count from the surface and the molecule apart, and are negative where they lie lower. A reaction's top is its highest saddle, or what stands in for one, and its products may lie higher still. Its barrier is that top above the whole molecule's bound state, as it's given. No barrier was searched between that state and the gas or a path's start, so the desorption barrier is taken as the binding's size. A reaction's values are those of the site where its path was followed, and its product may lie lower at another. A table of the fastest reaction's rates takes each method's own fastest at each temperature. But on a layer each reaction's way in from the gas was followed too, and gives the top where it's the harder step. A layer's loss counts from the intact layer, with any co-reactant apart. It's that of one of the better-held molecules, so a weaker one may go sooner, and the last ones later. A method that has no value for it is given r²SCAN+rVV10's in the fates. Those and the uptakes are a freshly dosed layer's, before any co-reactant. A star marks what is bound to the surface, and ·H a molecule or ligand that has taken up a hydrogen.", "rates": {"about": "Rates are by transition-state theory, from each named method's energies on r²SCAN+rVV10's structures, with a value for each temperature. The spread is the range of the methods' logarithms. rev-vdW-DF2 and optB88-vdW are close kin, so their agreement shows little. Gases are ideal, with their translation, rigid rotation, symmetry number and spin. Calculated vibrations are r²SCAN+rVV10's harmonic ones, of the whole molecule and of the surface's light atoms that it engages. A small imaginary one counts as real, and any under 50 cm⁻¹ is raised to that. Estimated vibrations come from a rule of ours, which turns a gas's rigid motions into soft vibrations and is fitted to calculated ones, so their prefactors are only typical ones. On 919 calculated states, most of them outside that fit, it misses the free energy's thermal part by 12% on average (about 13-fold in a rate at 280 °C), and by far more with bulky ligands, so it's shifted to match a like calculated state where there is one. For a bulky precursor that is bonded or reacting on an insulator's layer, that shift instead comes from fits of ours to how tightly its structure is held, made on about 4,000 calculated states. With each face left out in turn, they miss those states' thermal part by 5% on average (about threefold in a rate at 250 °C). They're less sure in the most crowded states, and at a top that is no saddle. Every site is taken to cover 0.2 nm², to match the calculated one, to ignore its neighbours and to trap each molecule that strikes it while it's empty. Desorption follows from that by detailed balance. “At once” marks a constant over kT/h, about 10¹³ s⁻¹, where this theory fails and no spread is given. A reaction's rate is how fast an unreacted site is converted for good, if that were its only reaction. A product can fall back until its by-product leaves, or until a further step uses it up, which is assumed to take a second. Only the time that a site spends unreacted is counted, so a rate can exceed that step's. A layer's group that leaves as a molecule counts as lost only once it's in the gas. An H atom that splits off an arriving molecule on a metal is assumed not to return. The rate includes the wait for a molecule, so it can't exceed the collisions, and methods that all reach that limit may still differ on the barrier. Tunnelling, other conformers and a weakly bound molecule's free gliding are left out, so the spread isn't the whole error. These are single steps on an ideal face, and not rates of growth.", "celsius": [150, 250, 350], "pressures_Pa": {"precursor": 10, "inhibitor": 100, "co-reactant": 100}}, "surfaces": {"Cu(111)": {"is": "bare Cu(111)", "work_function_eV": {"r²SCAN+rVV10": 4.93}}, "Al₂O₃": {"is": "amorphous Al₂O₃ with 7.2 OH per nm²", "note": "This is one patch of 1.1 nm² of one glass, whose sites differ from each other and from other patches'.", "slab's_band_edges_from_the_vacuum_eV": {"r²SCAN+rVV10": {"highest_filled": -6.72, "lowest_empty": -2.14}, "HSE06-D3(BJ)": {"highest_filled": -7.6, "lowest_empty": -1.92}}}}, "precursor_on_the_clean_surfaces": {"Cu(111)": {"cell": "0.88 nm², 64 atoms before the gas, 4×4 k-points and 510 eV", "whole_molecule": {"held_by": "3 bonds between its Al and the face's Cu and 1 bond between its C and the face's Cu", "shortest_distances_Å": {"its Al to the face's Cu": 2.52, "its C to the face's Cu": 2.2}, "its_most_stretched_bond": "Al–C, by 9%", "binding_energy_eV": {"r²SCAN+rVV10": -1.1, "rev-vdW-DF2": -0.74, "optB88-vdW": -0.77, "spread": "0.36 eV (33%)"}, "vibrations": "calculated", "desorption": {"log10_prefactor_per_second_at_250_C": 17.0, "log10_rate_constant_per_second": {"r²SCAN+rVV10": [4.9, 7.2, 8.8], "rev-vdW-DF2": [9.2, 10.7, 11.7], "optB88-vdW": [8.8, 10.4, 11.5], "spread": [4.3, 3.5, 2.9]}}}, "fastest_reaction_by_r²SCAN+rVV10_at_250_C": {"equation": "AlMe₃ → C₃H₈Al* + H*, by C–H scission", "doubts": ["Some of these results are doubtful; see the notes after them."], "sort": "scission of one of its C–H bonds", "lengths_at_its_top_Å": {"C–H, parting": 1.67}, "bader_charge_of_the_gas's_atoms_at_its_end_e": -0.49, "barrier_eV": {"r²SCAN+rVV10": 1.01, "rev-vdW-DF2": 1.07, "optB88-vdW": 1.19, "spread": "0.18 eV (18%)"}, "top_eV": {"r²SCAN+rVV10": -0.09, "rev-vdW-DF2": 0.33, "optB88-vdW": 0.42, "spread": "0.51 eV"}, "reaction_energy_eV": {"r²SCAN+rVV10": -0.92, "rev-vdW-DF2": -0.43, "optB88-vdW": -0.37, "spread": "0.55 eV (60%)"}, "vibrations": "calculated", "log10_prefactor_per_second_at_250_C": 12.5, "notes_on_the_results": {"doubts": ["By r²SCAN+rVV10 at 250 °C its H could return within a second, so its rate holds only if that H is carried off."]}}, "log10_rate_of_the_fastest_reaction_per_site_per_second": {"r²SCAN+rVV10": [1.7, 1.4, 1.2], "rev-vdW-DF2": [-3.1, -2.6, -2.2], "optB88-vdW": [-4.2, -3.5, -3.0], "spread": [5.9, 4.9, 4.2]}, "other_reactions": [{"equation": "AlMe₃ → AlMe₂* + Me*", "doubts": ["Some of these results are doubtful; see the notes after them."], "r²SCAN+rVV10": {"reaction_energy_eV": -1.12}, "notes_on_the_results": {"doubts": ["At 250 °C its product mostly falls back.", "Another proposed path, which might be lower, came to nothing in DFT."]}}]}, "Al₂O₃": {"cell": "1.11 nm², 111 atoms before the gas, 1×1 k-points and 540 eV", "doubts": ["Some of these results are doubtful; see the notes after them."], "whole_molecule": {"held_by": "1 bond between its Al and the face's O", "shortest_distances_Å": {"its Al to the face's O": 1.9}, "bader_charge_of_the_bound_molecule_e": 0.04, "binding_energy_eV": {"r²SCAN+rVV10": -1.9, "rev-vdW-DF2": -1.61, "optB88-vdW": -1.78, "HSE06-D3(BJ)": -1.93, "ωB97M-V": -1.89, "spread": "0.32 eV (17%)"}, "vibrations": "calculated", "desorption": {"log10_prefactor_per_second_at_250_C": 18.7, "log10_rate_constant_per_second": {"r²SCAN+rVV10": [-2.3, 1.7, 4.4], "rev-vdW-DF2": [1.2, 4.5, 6.8], "optB88-vdW": [-0.9, 2.9, 5.4], "HSE06-D3(BJ)": [-2.7, 1.4, 4.2], "ωB97M-V": [-2.2, 1.8, 4.5], "spread": [3.9, 3.1, 2.6]}}}, "fastest_reaction_by_r²SCAN+rVV10_at_250_C": {"equation": "O–H* + AlMe₃ → O–AlMe₂* + CH₄", "doubts": ["Some of these results are doubtful; see the notes after them."], "sort": "exchange of its Me with the face's O–H", "lengths_at_its_top_Å": {"O–H, parting": 1.27, "Al–C, parting": 2.11, "H–C, forming": 1.4, "Al–O, forming": 3.12}, "barrier_eV": {"r²SCAN+rVV10": 0.37, "rev-vdW-DF2": 0.29, "optB88-vdW": 0.31, "HSE06-D3(BJ)": 0.49, "ωB97M-V": 0.56, "spread": "0.27 eV (73%)"}, "top_eV": {"r²SCAN+rVV10": -1.53, "rev-vdW-DF2": -1.31, "optB88-vdW": -1.48, "HSE06-D3(BJ)": -1.45, "ωB97M-V": -1.33, "spread": "0.22 eV (14%)"}, "reaction_energy_with_the_by_product_in_the_gas_eV": {"r²SCAN+rVV10": -3.37, "rev-vdW-DF2": -3.1, "optB88-vdW": -3.31, "HSE06-D3(BJ)": -3.34, "ωB97M-V": -3.35, "spread": "0.27 eV (8%)"}, "desorption_barrier_of_the_by_product_eV": {"r²SCAN+rVV10": 0.2, "rev-vdW-DF2": 0.19, "optB88-vdW": 0.27, "HSE06-D3(BJ)": 0.23, "ωB97M-V": 0.22, "spread": "0.08 eV (40%)"}, "vibrations": "calculated", "log10_prefactor_per_second_at_250_C": 12.8, "notes_on_the_results": {"doubts": ["Another proposed path, which might be lower, came to nothing in DFT."]}}, "log10_rate_of_the_fastest_reaction_per_site_per_second": {"r²SCAN+rVV10": [4.5, 4.4, 4.4], "rev-vdW-DF2": [4.5, 4.4, 4.4], "optB88-vdW": [4.5, 4.4, 4.4], "HSE06-D3(BJ)": [4.5, 4.4, 4.4], "ωB97M-V": [4.5, 4.4, 4.4], "spread": [0.0, 0.0, 0.0]}, "other_reactions": [{"equation": "AlMe₃ → AlMe₂* + Me*", "doubts": ["Some of these results are doubtful; see the notes after them."], "r²SCAN+rVV10": {"reaction_energy_eV": -1.95}, "notes_on_the_results": {"doubts": ["At 250 °C its product mostly falls back.", "Its reaction energy is that of a lower form of the product, to which no way was calculated."]}}], "notes_on_the_results": {"doubts": ["One of the face's protons moved to, or well towards, another atom under the bound molecule. The binding includes that, and no barrier to it was searched for."]}}}, "inhibitor_on_the_clean_surfaces": {"Cu(111)": {"cell": "0.88 nm², 64 atoms before the gas, 4×4 k-points and 510 eV", "whole_molecule": {"held_by": "no bond or hydrogen bond, going by distances", "shortest_distances_Å": {"its N to the face's Cu": 2.36}, "its_most_stretched_bond": "Si–N, by 4%", "bader_charge_of_the_bound_molecule_e": 0.0, "binding_energy_eV": {"r²SCAN+rVV10": -0.93, "rev-vdW-DF2": -0.66, "optB88-vdW": -0.81, "spread": "0.27 eV (29%)"}, "vibrations": "calculated", "desorption": {"log10_prefactor_per_second_at_250_C": 18.0, "log10_rate_constant_per_second": {"r²SCAN+rVV10": [7.8, 9.7, 11.0], "rev-vdW-DF2": [11.0, 12.4, "at once"], "optB88-vdW": [9.2, 10.9, 12.0], "spread": [3.2, 2.7, null]}}}, "fastest_reaction_by_r²SCAN+rVV10_at_250_C": {"equation": "SiMe₃(NMe₂) → C₅H₁₄NSi* + H*, by C–H scission", "doubts": ["Some of these results are doubtful; see the notes after them."], "sort": "scission of one of its C–H bonds", "lengths_at_its_top_Å": {"C–H, parting": 2.1}, "bader_charge_of_the_gas's_atoms_at_its_end_e": -0.26, "barrier_eV": {"r²SCAN+rVV10": 0.96, "rev-vdW-DF2": 0.87, "optB88-vdW": 0.94, "spread": "0.09 eV (9%)"}, "top_eV": {"r²SCAN+rVV10": 0.03, "rev-vdW-DF2": 0.21, "optB88-vdW": 0.13, "spread": "0.18 eV"}, "reaction_energy_eV": {"r²SCAN+rVV10": -0.37, "rev-vdW-DF2": -0.09, "optB88-vdW": -0.17, "spread": "0.28 eV (76%)"}, "vibrations": "calculated", "log10_prefactor_per_second_at_250_C": 13.2, "notes_on_the_results": {"doubts": ["By r²SCAN+rVV10 at 250 °C its H could return within a second, so its rate holds only if that H is carried off."]}}, "log10_rate_of_the_fastest_reaction_per_site_per_second": {"r²SCAN+rVV10": [0.8, 0.7, 0.7], "rev-vdW-DF2": [-1.3, -1.0, -0.8], "optB88-vdW": [-0.3, -0.2, -0.1], "spread": [2.1, 1.7, 1.5]}, "other_reactions": [{"equation": "SiMe₃(NMe₂) → SiMe₃* + NMe₂*", "r²SCAN+rVV10": {"reaction_energy_eV": -0.45}}]}, "Al₂O₃": {"cell": "1.11 nm², 111 atoms before the gas, 1×1 k-points and 540 eV", "whole_molecule": {"held_by": "1 bond between its N and the face's Al", "shortest_distances_Å": {"its N to the face's Al": 2.11}, "its_most_stretched_bond": "Si–N, by 6%", "bader_charge_of_the_bound_molecule_e": 0.01, "binding_energy_eV": {"r²SCAN+rVV10": -1.18, "rev-vdW-DF2": -1.04, "optB88-vdW": -1.27, "HSE06-D3(BJ)": -1.15, "ωB97M-V": -1.3, "spread": "0.26 eV (22%)"}, "vibrations": "calculated", "desorption": {"log10_prefactor_per_second_at_250_C": 20.1, "log10_rate_constant_per_second": {"r²SCAN+rVV10": [7.9, 10.2, 11.8], "rev-vdW-DF2": [9.6, 11.6, 12.9], "optB88-vdW": [6.8, 9.4, 11.1], "HSE06-D3(BJ)": [8.2, 10.5, 12.0], "ωB97M-V": [6.4, 9.1, 10.8], "spread": [3.2, 2.5, 2.1]}}}, "fastest_reaction_by_r²SCAN+rVV10_at_250_C": {"equation": "O–H* + SiMe₃(NMe₂) → O–SiMe₃* + HNMe₂", "doubts": ["Some of these results are doubtful; see the notes after them."], "sort": "exchange of its NMe₂ with the face's O–H", "lengths_at_its_top_Å": {"O–H, parting": 1.99, "H–N, forming": 1.04, "Si–O, forming": 2.71}, "barrier_eV": {"r²SCAN+rVV10": 0.79, "rev-vdW-DF2": 0.74, "optB88-vdW": 0.76, "HSE06-D3(BJ)": 0.78, "ωB97M-V": 0.87, "spread": "0.13 eV (16%)"}, "top_eV": {"r²SCAN+rVV10": -0.39, "rev-vdW-DF2": -0.3, "optB88-vdW": -0.51, "HSE06-D3(BJ)": -0.37, "ωB97M-V": -0.43, "spread": "0.21 eV (54%)"}, "reaction_energy_with_the_by_product_in_the_gas_eV": {"r²SCAN+rVV10": -1.04, "rev-vdW-DF2": -0.95, "optB88-vdW": -1.1, "HSE06-D3(BJ)": -1.12, "ωB97M-V": -1.07, "spread": "0.17 eV (16%)"}, "desorption_barrier_of_the_by_product_eV": {"r²SCAN+rVV10": 0.86, "rev-vdW-DF2": 0.82, "optB88-vdW": 0.94, "HSE06-D3(BJ)": 0.86, "ωB97M-V": 0.81, "spread": "0.13 eV (15%)"}, "vibrations": "calculated", "log10_prefactor_per_second_at_250_C": 13.1, "notes_on_the_results": {"doubts": ["Its saddle is very loose, or another motion's."]}}, "log10_rate_of_the_fastest_reaction_per_site_per_second": {"r²SCAN+rVV10": [1.1, 0.5, 0.1], "rev-vdW-DF2": [0.0, -0.4, -0.6], "optB88-vdW": [2.5, 1.6, 1.1], "HSE06-D3(BJ)": [0.8, 0.3, -0.1], "ωB97M-V": [1.5, 0.9, 0.4], "spread": [2.5, 2.0, 1.7]}, "other_reactions": [{"equation": "SiMe₃(NMe₂) → SiMe₃* + NMe₂*", "r²SCAN+rVV10": {"reaction_energy_eV": 0.02}, "notes_on_the_results": {"doubts": ["At 250 °C its product mostly falls back."]}}]}}, "inhibitor_layers": {"Cu(111)": {"form": "a layer of SiC₅H₁₄N from SiMe₃(NMe₂), held by C–Cu bonds (SiMe₃(NMe₂) → SiC₅H₁₄N* + ½ H₂)", "height_Å": 6.2, "bonds_to_the_face": {"C–Cu": {"for_each_molecule": 1.5, "mean_Å": 2.17}, "N–Cu": {"for_each_molecule": 0.2, "mean_Å": 2.19}}, "share_of_the_face_hidden_from_above": 0.98, "widest_opening_from_above_Å": 0.5, "widest_opening_with_one_missing_Å": 5.2, "energy_of_adding_the_first_eV": {"r²SCAN+rVV10": -0.1, "rev-vdW-DF2": 0.21, "optB88-vdW": 0.15, "spread": "0.31 eV (310%)"}, "notes_on_the_results": {"doubts": ["By r²SCAN+rVV10 this form wouldn't be taken up in 100 s at 100 Pa and then stay for a second, between 100 and 300 °C, so the layer may not form.", "At 200 °C, with the inhibitor at 100 Pa and what it gives off at 0.1 Pa, this layer's free energy is about 2.2 eV a cell above that of the clean face, by r²SCAN+rVV10 and a lone molecule's thermal terms. So it would fill only with more of the inhibitor, or less of that gas."]}}, "Al₂O₃": {"form": "a layer of SiC₃H₉ from SiMe₃(NMe₂), held by Si–O bonds, in place of some of the face's H (SiMe₃(NMe₂) + H* → SiC₃H₉* + C₂H₇N)", "molecules_in_the_cell": 3, "molecules_per_nm2": 2.7, "height_Å": 3.8, "bonds_to_the_face": {"Si–O": {"for_each_molecule": 1.0, "mean_Å": 1.63}}, "share_of_the_face_hidden_from_above": 0.8, "widest_opening_from_above_Å": 3.7, "widest_opening_with_one_missing_Å": 4.5, "face's_protons_left_in_the_cell": {"O–H": 5}, "energy_of_adding_the_first_eV": {"r²SCAN+rVV10": -1.11, "rev-vdW-DF2": -0.98, "optB88-vdW": -1.13, "HSE06-D3(BJ)": -1.21, "ωB97M-V": -1.12, "spread": "0.23 eV (21%)"}, "loss_by_heat": {"equation": "C₃H₉OSi* + H* → C₃H₁₀OSi", "top_eV": {"r²SCAN+rVV10": 0.56, "rev-vdW-DF2": 0.49, "optB88-vdW": 0.5, "HSE06-D3(BJ)": 0.61, "ωB97M-V": 0.6, "spread": "0.12 eV (21%)"}, "note": "In r²SCAN+rVV10 its top is crossed far faster than this, and the rate is set by the escape of what leaves.", "reaction_energy_with_the_by_product_adsorbed_eV": {"r²SCAN+rVV10": 0.43, "rev-vdW-DF2": 0.39, "optB88-vdW": 0.38, "HSE06-D3(BJ)": 0.45, "ωB97M-V": 0.38, "spread": "0.07 eV (16%)"}, "reaction_energy_with_the_by_product_in_the_gas_eV": {"r²SCAN+rVV10": 1.61, "rev-vdW-DF2": 1.56, "optB88-vdW": 1.82, "HSE06-D3(BJ)": 1.65, "ωB97M-V": 1.65, "spread": "0.26 eV (16%)"}, "vibrations": "calculated", "log10_rate_per_molecule_per_second": {"r²SCAN+rVV10": [0.8, 4.3, 6.6], "rev-vdW-DF2": [1.3, 4.7, 7.0], "optB88-vdW": [-1.7, 2.3, 5.0], "HSE06-D3(BJ)": [0.3, 3.9, 6.3], "ωB97M-V": [0.2, 3.8, 6.3], "spread": [3.0, 2.4, 2.0]}}, "loss_by_H₂O": {"equation": "C₃H₉OSi* + H₂O → C₃H₁₀OSi + OH*", "doubts": ["Some of these results are doubtful; see the notes after them."], "top_eV": {"r²SCAN+rVV10": 0.39, "rev-vdW-DF2": 0.47, "optB88-vdW": 0.47, "HSE06-D3(BJ)": 0.58, "ωB97M-V": 0.52, "spread": "0.19 eV (49%)"}, "reaction_energy_with_the_by_product_in_the_gas_eV": {"r²SCAN+rVV10": 0.65, "rev-vdW-DF2": 0.58, "optB88-vdW": 0.78, "HSE06-D3(BJ)": 0.81, "ωB97M-V": 0.76, "spread": "0.23 eV (35%)"}, "vibrations": "calculated", "log10_rate_per_molecule_per_second": {"r²SCAN+rVV10": [-3.2, -2.3, -1.7], "rev-vdW-DF2": [-4.2, -3.1, -2.4], "optB88-vdW": [-4.2, -3.1, -2.4], "HSE06-D3(BJ)": [-5.4, -4.1, -3.2], "ωB97M-V": [-4.8, -3.6, -2.7], "spread": [2.2, 1.8, 1.5]}, "notes_on_the_results": {"doubts": ["A stretch of its way has no located saddle, and a higher one may lie there."]}}}}, "precursor_on_a_full_layer": {"Cu(111)": "It wasn't calculated, since this layer isn't shown to stay at any of these temperatures, by any of the methods.", "Al₂O₃": {"note": "These take the layer as given, though r²SCAN+rVV10 doesn't show it to stay at 150 or 250 or 350 °C.", "cell": "1.11 nm², with 147 atoms in the slab and its layer, 1×1 k-points and a cutoff of 540 eV", "whole_molecule": {"held_by": "bonding of its Al to the face's O", "shortest_distances_Å": {"its Al to the face's O": 1.97}, "height_of_its_Al_above_the_undisturbed_layer's_highest_heavy_atom_Å": -1.0, "bader_charge_of_the_bound_molecule_e": 0.04, "binding_energy_eV": {"r²SCAN+rVV10": -0.9, "rev-vdW-DF2": -0.65, "optB88-vdW": -0.89, "HSE06-D3(BJ)": -0.85, "ωB97M-V": -1.03, "spread": "0.38 eV (42%)"}, "vibrations": "estimated", "desorption": {"log10_prefactor_per_second_at_250_C": 19.1, "log10_rate_constant_per_second": {"r²SCAN+rVV10": [9.9, 11.6, 12.8], "rev-vdW-DF2": [12.9, "at once", "at once"], "optB88-vdW": [10.0, 11.7, 12.9], "HSE06-D3(BJ)": [10.5, 12.1, "at once"], "ωB97M-V": [8.3, 10.4, 11.8], "spread": [4.6, null, null]}}}, "fastest_reaction_by_r²SCAN+rVV10_at_250_C": {"equation": "O–H* + AlMe₃ → O–AlMe₂* + CH₄", "sort": "exchange of its Me with the face's O–H", "lengths_at_its_top_Å": {"O–H, parting": 1.29, "Al–C, parting": 2.19, "H–C, forming": 1.33, "Al–O, forming": 2.89}, "barrier_eV": {"r²SCAN+rVV10": 0.57, "rev-vdW-DF2": 0.5, "optB88-vdW": 0.53, "HSE06-D3(BJ)": 0.57, "ωB97M-V": 0.76, "spread": "0.26 eV (46%)"}, "top_eV": {"r²SCAN+rVV10": -0.33, "rev-vdW-DF2": -0.15, "optB88-vdW": -0.37, "HSE06-D3(BJ)": -0.28, "ωB97M-V": -0.28, "spread": "0.22 eV (67%)"}, "reaction_energy_with_the_by_product_in_the_gas_eV": {"r²SCAN+rVV10": -2.28, "rev-vdW-DF2": -2.06, "optB88-vdW": -2.27, "HSE06-D3(BJ)": -2.25, "ωB97M-V": -2.33, "spread": "0.27 eV (12%)"}, "desorption_barrier_of_the_by_product_eV": {"r²SCAN+rVV10": 0.16, "rev-vdW-DF2": 0.13, "optB88-vdW": 0.22, "HSE06-D3(BJ)": 0.16, "ωB97M-V": 0.19, "spread": "0.09 eV (56%)"}, "vibrations": "calculated and estimated", "log10_prefactor_per_second_at_250_C": 12.6}, "log10_rate_of_the_fastest_reaction_per_site_per_second": {"r²SCAN+rVV10": [1.6, 0.9, 0.4], "rev-vdW-DF2": [-0.4, -0.8, -1.0], "optB88-vdW": [2.1, 1.3, 0.7], "HSE06-D3(BJ)": [1.1, 0.4, 0.0], "ωB97M-V": [1.0, 0.4, -0.1], "spread": [2.5, 2.1, 1.7]}, "other_reactions": [{"equation": "AlMe₃ → AlMe₂* + Me*", "doubts": ["Its way in between the inhibitors wasn't followed all the way from the gas, and may have a higher point.", "Some of these results are doubtful; see the notes after them."], "r²SCAN+rVV10": {"reaction_energy_eV": 0.17}, "notes_on_the_results": {"doubts": ["It rises to its products, with no saddle.", "At 250 °C its product mostly falls back.", "Other bonds changed too, or an inhibitor was pushed up, and the energies include that."]}}, {"equation": "O–[C₃H₉Si]* + AlMe₃ → O–AlMe₂* + [C₃H₉Si]Me, where the inhibitor's group is in square brackets", "doubts": ["Some of these results are doubtful; see the notes after them."], "r²SCAN+rVV10": {"reaction_energy_with_the_by_product_in_the_gas_eV": -0.02}, "notes_on_the_results": {"doubts": ["Other bonds changed too, or an inhibitor was pushed up, and the energies include that."]}}]}}, "precursor_on_a_layer_with_one_molecule_missing": {"Cu(111)": "It wasn't calculated, since this layer isn't shown to stay at any of these temperatures, by any of the methods.", "Al₂O₃": {"note": "These take the layer as given, though r²SCAN+rVV10 doesn't show it to stay at 150 or 250 or 350 °C.", "cell": "1.11 nm², with 135 atoms in the slab and its layer, 1×1 k-points and a cutoff of 540 eV", "whole_molecule": {"held_by": "bonding of its Al to the face's O", "shortest_distances_Å": {"its Al to the face's O": 1.9}, "height_of_its_Al_above_the_undisturbed_layer's_highest_heavy_atom_Å": -1.7, "bader_charge_of_the_bound_molecule_e": 0.03, "binding_energy_eV": {"r²SCAN+rVV10": -1.8, "rev-vdW-DF2": -1.58, "optB88-vdW": -1.84, "HSE06-D3(BJ)": -1.83, "ωB97M-V": -1.82, "spread": "0.26 eV (14%)"}, "vibrations": "estimated", "desorption": {"log10_prefactor_per_second_at_250_C": 18.2, "log10_rate_constant_per_second": {"r²SCAN+rVV10": [-1.8, 2.0, 4.6], "rev-vdW-DF2": [0.8, 4.2, 6.4], "optB88-vdW": [-2.3, 1.6, 4.2], "HSE06-D3(BJ)": [-2.2, 1.7, 4.4], "ωB97M-V": [-2.1, 1.8, 4.4], "spread": [3.1, 2.6, 2.2]}}}, "fastest_reaction_by_r²SCAN+rVV10_at_250_C": {"equation": "O–H* + AlMe₃ → O–AlMe₂* + CH₄", "doubts": ["Some of these results are doubtful; see the notes after them."], "sort": "exchange of its Me with the face's O–H", "lengths_at_its_top_Å": {"O–H, parting": 1.19, "Al–C, parting": 2.11, "H–C, forming": 1.45, "Al–O, forming": 2.88}, "barrier_eV": {"r²SCAN+rVV10": 0.17, "rev-vdW-DF2": 0.18, "optB88-vdW": 0.21, "HSE06-D3(BJ)": 0.28, "ωB97M-V": 0.3, "spread": "0.13 eV (76%)"}, "top_eV": {"r²SCAN+rVV10": -1.63, "rev-vdW-DF2": -1.39, "optB88-vdW": -1.64, "HSE06-D3(BJ)": -1.55, "ωB97M-V": -1.52, "spread": "0.25 eV (15%)"}, "reaction_energy_with_the_by_product_in_the_gas_eV": {"r²SCAN+rVV10": -3.42, "rev-vdW-DF2": -3.16, "optB88-vdW": -3.41, "HSE06-D3(BJ)": -3.39, "ωB97M-V": -3.44, "spread": "0.28 eV (8%)"}, "desorption_barrier_of_the_by_product_eV": {"r²SCAN+rVV10": 0.24, "rev-vdW-DF2": 0.24, "optB88-vdW": 0.35, "HSE06-D3(BJ)": 0.28, "ωB97M-V": 0.27, "spread": "0.11 eV (46%)"}, "vibrations": "estimated", "log10_prefactor_per_second_at_250_C": 11.8, "notes_on_the_results": {"doubts": ["Other bonds changed too, or an inhibitor was pushed up, and the energies include that."]}}, "log10_rate_of_the_fastest_reaction_per_site_per_second": {"r²SCAN+rVV10": [4.5, 4.4, 4.4], "rev-vdW-DF2": [4.5, 4.4, 4.4], "optB88-vdW": [4.5, 4.4, 4.4], "HSE06-D3(BJ)": [4.5, 4.4, 4.4], "ωB97M-V": [4.5, 4.4, 4.4], "spread": [0.0, 0.0, 0.0]}}}, "comparison": {"about": "These are calculated steps on ideal slabs, and no forecast of whether or where a film grows, even where the methods agree. A rule that we built on such steps called 22 of 50 published cases of selective deposition rightly (44%), where always saying “no selectivity” gets 25. What follows comes from the same states as the rates above. The precursor's uptake is how often an empty site gains it for at least a second. Where the bound molecule stays that long, every collision is assumed to count, less any that a calculated saddle before that state turns back. Otherwise it's the collisions times the chance of its likeliest reaction that leaves its central atom there. It has a range where a product can fall back or carry that atom off, or where the whole molecule, if it ignored its neighbours, would fill most sites but leaves within a second, as the further step that uses that state up takes a second or no time. Where r²SCAN+rVV10 has a by-product leave within that second, its calculated exit is the further step, and gives no range. By our own criterion the inhibitor stays where a lone molecule takes the layer's form within 100 s at 100 Pa, and then can't return to the gas within a second. A form that loses an H to a metal, or an acidic one to a bare metallic nitride's N or a metal's adsorbed O (whose hop to the metal is assumed), stays instead unless it's over 0.2 eV uphill in free energy, with that H adsorbed or gone as H₂ at 0.1 Pa, and always where we lack the H's energy. The layer is then taken to be complete, unless heat removes one of its molecules, or takes one over the top of a scission on a metal (other than a β hydrogen's), within a second, which may only thin it, and the precursor then has no rate. Nor has it where a form that wouldn't last crosses such a top, or loses one of two fragments other than H, sooner than it returns to the gas. Otherwise, where no form stays the surface is taken to be clean, though a few molecules may still break there, and where only another form does, whose layer wasn't calculated, the precursor has no rate. A layer is full by our own cut-off on what a further molecule gains, and a missing molecule's site is as it was before the inhibitor came. Further bonds, cross-links and reactions of a molecule's leftover ligands are left out, and only a few sorts of loss were searched. A form that has given off a by-product is assumed not to return, though on a hydroxylated oxide it might, by taking a neighbouring OH's proton.", "the_inhibitor's_fate": {"Cu(111)": {"r²SCAN+rVV10": ["doesn't stay", "doesn't stay", "doesn't stay"], "rev-vdW-DF2": ["doesn't stay", "doesn't stay", "doesn't stay"], "optB88-vdW": ["doesn't stay", "doesn't stay", "doesn't stay"]}, "Al₂O₃": {"r²SCAN+rVV10": ["thins or decomposes", "thins or decomposes", "thins or decomposes"], "rev-vdW-DF2": ["thins or decomposes", "thins or decomposes", "thins or decomposes"], "optB88-vdW": ["stays", "thins or decomposes", "thins or decomposes"], "HSE06-D3(BJ)": ["thins or decomposes", "thins or decomposes", "thins or decomposes"], "ωB97M-V": ["thins or decomposes", "thins or decomposes", "thins or decomposes"]}}, "log10_of_the_precursor's_uptake_on_Cu(111)_over_that_on_Al₂O₃": {"without the inhibitor": {"r²SCAN+rVV10": ["-2.6 to 0.0", "-3.0 to 0.0", "-3.2 to 0.0"], "rev-vdW-DF2": ["-7.6 to 0.0", "-7.1 to -0.1", "-6.6 to -0.5"], "optB88-vdW": ["-8.7 to 0.0", "-7.9 to -0.2", "-7.4 to -0.5"], "spread": [6.1, 4.9, 4.2]}}, "at_250_C": {"the inhibitor": "By r²SCAN+rVV10, on Cu(111) the inhibitor doesn't stay, and on Al₂O₃ it thins or decomposes. On Al₂O₃ heat removes a better-held molecule of the layer in about 10^-4 s (C₃H₉OSi* + H* → C₃H₁₀OSi, +1.6 eV). What that leaves can differ from the calculated gap. On Al₂O₃ H₂O removes a better-held molecule of the layer in very roughly 10^2 s (C₃H₉OSi* + H₂O → C₃H₁₀OSi + OH*, +0.6 eV). What that leaves can differ from the calculated gap.", "without the inhibitor": "By r²SCAN+rVV10, on Cu(111) the precursor is taken up by reacting (AlMe₃ → C₃H₈Al* + H*, by C–H scission), at about 10^1 s⁻¹, or at about 10^4 s⁻¹ if the product of another path (AlMe₃ → AlMe₂* + Me*), which can fall back, is used up at once. On Cu(111) that holds only if the H that it loses doesn't return. On Al₂O₃ the precursor is taken up by reacting (O–H* + AlMe₃ → O–AlMe₂* + CH₄), at about 10^4 s⁻¹. Its calculated uptake is left undecided between the two by all 3 methods. It's over 1 s⁻¹ on both by r²SCAN+rVV10."}}, "run_times": {"about": "Measured hours of all the calculations that this pair draws on, most of which other records share. A card is a GPU.", "programs": ["dft", "dft", "PET-MAD-S 1.6.0", "simple-dftd3 1.7"], "r²SCAN+rVV10": {"core_hours": 878.42}, "rev-vdW-DF2": {"core_hours": 70.72}, "optB88-vdW": {"core_hours": 62.72}, "HSE06-D3(BJ)": {"core_hours": 36.14, "card_hours": 0.16}, "ωB97M-V": {"core_hours": 85.61, "card_hours": 0.23}, "searches, and other runs": {"core_hours": 516.36, "card_hours": 0.26}}}